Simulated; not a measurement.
{"series": "Wet etching by H₂O₂, as an oxidant, with 2 further water molecules: Si(SiH₃)–SiH₃, with H or OH on the centre", "what_changes": "the number of OH groups on the centre", "about": "These values are gathered from the members' own records, and the series may have further members that aren't given here. A pair of members is compared in the methods that have both. The methods disagree on it if two put it in opposite orders, each by more than any stated margin, and it's otherwise too close to tell if one is within that margin. Signs are counted likewise. A percentage is null where the mean size is within the margin. Agreement between methods doesn't show that they're right.", "quantities": [{"quantity": "the free-energy barrier at 25 °C, in kJ/mol, as the largest rise from the separate reactants, their complex or an intermediate", "methods_and_checks": ["Each cluster is a free molecule, whose name gives the bond that breaks after a dash, or as atoms 1 and 2 of its SMILES, and one step's rate isn't a film's etch rate. The functionals' values are def2-TZVPD single points by PySCF 2.15.1, in SMD water unless another continuum is named, on B3LYP-D4's structures, which a learned potential proposed, and with B3LYP-D4's vibrations. Any CCSD(T) is Psi4 1.11's DLPNO, with MP2's correction to the basis limit and ωB97M-V's solvation. The separate reactants are the cluster alone, and the etchant with its waters, each at 1 mol/L but for water, which is pure. Every method's barrier is along the path whose top is the lowest found by ωB97M-V, though it may start from a minimum beside that path, and every method's highest free energy is on that same path, which needn't be the lowest by the other methods. These calculations missed their check against measurements. ωB97M-V's barriers are 13 kJ/mol (17%) off on average for molecules in water, and order 49 of 53 clearly different pairs rightly, but its differences are about as far off as the measured ones are large. Against films' etch rates it's 27 kJ/mol (30%) off for Si, Ge and their compounds, and 44 (54%) too low for metals' oxides. It orders only 24 of 35 clear pairs of films rightly, and wrongly makes nitride faster than silica in dilute HF, and Ge slower than Si in H₂O₂.", "In our oxidations by peroxides, ωB97M-V is on average 14 kJ/mol (about 12% of the barrier) above CCSD(T) at 100 highest saddles whose O–O is over 1.7 Å, by up to 49, but on average level with it at 292 shorter ones. So a barrier with a long O–O is probably too high, and its choice between two mechanisms with unlike O–O lengths is unreliable.", "The products' complex is the lowest oxidised form that was found, which may lie further steps beyond the last saddle."], "members": [{"member": "SiH₂(SiH₃)–SiH₃", "note": "Oxidation in several steps. Its record lists a doubt.", "ωB97M-V": 125.7, "PBE0-D3(BJ)": 128.5, "r²SCAN-D4": 122.7, "LC-ωPBE-D3(BJ)": 139.6, "CCSD(T)": 138.0, "ωB97M-V in C-PCM": 135.1}, {"member": "Si(SiH₃)(OH)₂–SiH₃", "note": "Oxidation in several steps.", "ωB97M-V": 91.8, "PBE0-D3(BJ)": 84.2, "r²SCAN-D4": 69.2, "LC-ωPBE-D3(BJ)": 110.1, "CCSD(T)": 99.5, "ωB97M-V in C-PCM": 97.7}], "agreement": {"margin": 4.0, "all methods": {"on_each_member's_sign": {"agree": 2, "disagree": 0}, "on_each_pair's_order": {"agree": 1, "disagree": 0}}, "PBE0-D3(BJ) against ωB97M-V": {"on_each_member's_sign": {"agree": 2, "disagree": 0}, "on_each_pair's_order": {"agree": 1, "disagree": 0}, "mean_difference": -2.4, "mean_absolute_difference_as_percent_of_the_mean_size": 4.8, "mean_absolute_difference_in_changes_between_members_as_percent_of_their_mean_size": 30.7}, "r²SCAN-D4 against ωB97M-V": {"on_each_member's_sign": {"agree": 2, "disagree": 0}, "on_each_pair's_order": {"agree": 1, "disagree": 0}, "mean_difference": -12.8, "mean_absolute_difference_as_percent_of_the_mean_size": 11.8, "mean_absolute_difference_in_changes_between_members_as_percent_of_their_mean_size": 57.8}, "LC-ωPBE-D3(BJ) against ωB97M-V": {"on_each_member's_sign": {"agree": 2, "disagree": 0}, "on_each_pair's_order": {"agree": 1, "disagree": 0}, "mean_difference": 16.1, "mean_absolute_difference_as_percent_of_the_mean_size": 14.8, "mean_absolute_difference_in_changes_between_members_as_percent_of_their_mean_size": 13.0}, "CCSD(T) against ωB97M-V": {"on_each_member's_sign": {"agree": 2, "disagree": 0}, "on_each_pair's_order": {"agree": 1, "disagree": 0}, "mean_difference": 10.0, "mean_absolute_difference_as_percent_of_the_mean_size": 9.2, "mean_absolute_difference_in_changes_between_members_as_percent_of_their_mean_size": 13.6}, "ωB97M-V in C-PCM against ωB97M-V": {"on_each_member's_sign": {"agree": 2, "disagree": 0}, "on_each_pair's_order": {"agree": 1, "disagree": 0}, "mean_difference": 7.65, "mean_absolute_difference_as_percent_of_the_mean_size": 7.0, "mean_absolute_difference_in_changes_between_members_as_percent_of_their_mean_size": 10.3}}}, {"quantity": "the path's highest free energy above the separate reactants at 25 °C, in kJ/mol", "methods_and_checks": ["Each cluster is a free molecule, whose name gives the bond that breaks after a dash, or as atoms 1 and 2 of its SMILES, and one step's rate isn't a film's etch rate. The functionals' values are def2-TZVPD single points by PySCF 2.15.1, in SMD water unless another continuum is named, on B3LYP-D4's structures, which a learned potential proposed, and with B3LYP-D4's vibrations. Any CCSD(T) is Psi4 1.11's DLPNO, with MP2's correction to the basis limit and ωB97M-V's solvation. The separate reactants are the cluster alone, and the etchant with its waters, each at 1 mol/L but for water, which is pure. Every method's barrier is along the path whose top is the lowest found by ωB97M-V, though it may start from a minimum beside that path, and every method's highest free energy is on that same path, which needn't be the lowest by the other methods. These calculations missed their check against measurements. ωB97M-V's barriers are 13 kJ/mol (17%) off on average for molecules in water, and order 49 of 53 clearly different pairs rightly, but its differences are about as far off as the measured ones are large. Against films' etch rates it's 27 kJ/mol (30%) off for Si, Ge and their compounds, and 44 (54%) too low for metals' oxides. It orders only 24 of 35 clear pairs of films rightly, and wrongly makes nitride faster than silica in dilute HF, and Ge slower than Si in H₂O₂.", "In our oxidations by peroxides, ωB97M-V is on average 14 kJ/mol (about 12% of the barrier) above CCSD(T) at 100 highest saddles whose O–O is over 1.7 Å, by up to 49, but on average level with it at 292 shorter ones. So a barrier with a long O–O is probably too high, and its choice between two mechanisms with unlike O–O lengths is unreliable.", "The products' complex is the lowest oxidised form that was found, which may lie further steps beyond the last saddle."], "members": [{"member": "SiH₂(SiH₃)–SiH₃", "ωB97M-V": 125.7, "PBE0-D3(BJ)": 128.5, "r²SCAN-D4": 122.7, "LC-ωPBE-D3(BJ)": 139.6, "CCSD(T)": 138.0, "ωB97M-V in C-PCM": 135.1}, {"member": "Si(SiH₃)(OH)₂–SiH₃", "ωB97M-V": 91.8, "PBE0-D3(BJ)": 84.2, "r²SCAN-D4": 69.2, "LC-ωPBE-D3(BJ)": 110.1, "CCSD(T)": 99.5, "ωB97M-V in C-PCM": 97.7}], "agreement": {"margin": 4.0, "all methods": {"on_each_member's_sign": {"agree": 2, "disagree": 0}, "on_each_pair's_order": {"agree": 1, "disagree": 0}}, "PBE0-D3(BJ) against ωB97M-V": {"on_each_member's_sign": {"agree": 2, "disagree": 0}, "on_each_pair's_order": {"agree": 1, "disagree": 0}, "mean_difference": -2.4, "mean_absolute_difference_as_percent_of_the_mean_size": 4.8, "mean_absolute_difference_in_changes_between_members_as_percent_of_their_mean_size": 30.7}, "r²SCAN-D4 against ωB97M-V": {"on_each_member's_sign": {"agree": 2, "disagree": 0}, "on_each_pair's_order": {"agree": 1, "disagree": 0}, "mean_difference": -12.8, "mean_absolute_difference_as_percent_of_the_mean_size": 11.8, "mean_absolute_difference_in_changes_between_members_as_percent_of_their_mean_size": 57.8}, "LC-ωPBE-D3(BJ) against ωB97M-V": {"on_each_member's_sign": {"agree": 2, "disagree": 0}, "on_each_pair's_order": {"agree": 1, "disagree": 0}, "mean_difference": 16.1, "mean_absolute_difference_as_percent_of_the_mean_size": 14.8, "mean_absolute_difference_in_changes_between_members_as_percent_of_their_mean_size": 13.0}, "CCSD(T) against ωB97M-V": {"on_each_member's_sign": {"agree": 2, "disagree": 0}, "on_each_pair's_order": {"agree": 1, "disagree": 0}, "mean_difference": 10.0, "mean_absolute_difference_as_percent_of_the_mean_size": 9.2, "mean_absolute_difference_in_changes_between_members_as_percent_of_their_mean_size": 13.6}, "ωB97M-V in C-PCM against ωB97M-V": {"on_each_member's_sign": {"agree": 2, "disagree": 0}, "on_each_pair's_order": {"agree": 1, "disagree": 0}, "mean_difference": 7.65, "mean_absolute_difference_as_percent_of_the_mean_size": 7.0, "mean_absolute_difference_in_changes_between_members_as_percent_of_their_mean_size": 10.3}}}, {"quantity": "the free energy of the whole reaction with the neutral reagent, between separate molecules with no explicit water at 25 °C, in kJ/mol", "methods_and_checks": ["Each cluster is a free molecule, whose name gives the bond that breaks after a dash, or as atoms 1 and 2 of its SMILES, and one step's rate isn't a film's etch rate. The functionals' values are def2-TZVPD single points by PySCF 2.15.1, in SMD water unless another continuum is named, on B3LYP-D4's structures, which a learned potential proposed, and with B3LYP-D4's vibrations. Any CCSD(T) is Psi4 1.11's DLPNO, with MP2's correction to the basis limit and ωB97M-V's solvation. The separate reactants are the cluster alone, and the etchant with its waters, each at 1 mol/L but for water, which is pure.", "Against eight measured equilibria, ωB97M-V's net reactions are 28 kJ/mol (109%) too favourable for the four in which HF replaces a borate's OH, and 6 (47%) off on average for the rest."], "members": [{"member": "SiH₂(SiH₃)–SiH₃", "ωB97M-V": -490.0, "PBE0-D3(BJ)": -463.2, "r²SCAN-D4": -476.5, "LC-ωPBE-D3(BJ)": -479.0, "CCSD(T)": -498.5, "ωB97M-V in C-PCM": -492.0}, {"member": "Si(SiH₃)(OH)₂–SiH₃", "ωB97M-V": -546.1, "PBE0-D3(BJ)": -519.1, "r²SCAN-D4": -534.9, "LC-ωPBE-D3(BJ)": -534.3, "CCSD(T)": -556.0, "ωB97M-V in C-PCM": -548.6}], "agreement": {"margin": 4.0, "all methods": {"on_each_member's_sign": {"agree": 2, "disagree": 0}, "on_each_pair's_order": {"agree": 1, "disagree": 0}}, "PBE0-D3(BJ) against ωB97M-V": {"on_each_member's_sign": {"agree": 2, "disagree": 0}, "on_each_pair's_order": {"agree": 1, "disagree": 0}, "mean_difference": 26.9, "mean_absolute_difference_as_percent_of_the_mean_size": 5.2, "mean_absolute_difference_in_changes_between_members_as_percent_of_their_mean_size": 0.4}, "r²SCAN-D4 against ωB97M-V": {"on_each_member's_sign": {"agree": 2, "disagree": 0}, "on_each_pair's_order": {"agree": 1, "disagree": 0}, "mean_difference": 12.4, "mean_absolute_difference_as_percent_of_the_mean_size": 2.4, "mean_absolute_difference_in_changes_between_members_as_percent_of_their_mean_size": 4.1}, "LC-ωPBE-D3(BJ) against ωB97M-V": {"on_each_member's_sign": {"agree": 2, "disagree": 0}, "on_each_pair's_order": {"agree": 1, "disagree": 0}, "mean_difference": 11.4, "mean_absolute_difference_as_percent_of_the_mean_size": 2.2, "mean_absolute_difference_in_changes_between_members_as_percent_of_their_mean_size": 1.4}, "CCSD(T) against ωB97M-V": {"on_each_member's_sign": {"agree": 2, "disagree": 0}, "on_each_pair's_order": {"agree": 1, "disagree": 0}, "mean_difference": -9.2, "mean_absolute_difference_as_percent_of_the_mean_size": 1.8, "mean_absolute_difference_in_changes_between_members_as_percent_of_their_mean_size": 2.5}, "ωB97M-V in C-PCM against ωB97M-V": {"on_each_member's_sign": {"agree": 2, "disagree": 0}, "on_each_pair's_order": {"agree": 1, "disagree": 0}, "mean_difference": -2.25, "mean_absolute_difference_as_percent_of_the_mean_size": 0.4, "mean_absolute_difference_in_changes_between_members_as_percent_of_their_mean_size": 0.9}}}]}